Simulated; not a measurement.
{"formula": "Rb2NaNbTe4", "space_group": "I-42m", "property": "Bader charges", "method": {"name": "r²SCAN+rVV10, with Bader's analysis of the density", "program": "our DFT code", "known_error": "In our tests on over 100 crystals, our DFT code's and VASP's mean charges of an element differed by 0.01 e in the median, and by about 0.3 e at most, in perchlorates, where our DFT code's match a calculation with all the electrons."}, "notes": ["A Bader charge is not an oxidation state: in a salt it's usually smaller, and in an alloy it also counts how the atoms share the space.", "Our own script averages the atoms' charges, and gives any maximum of the density on a bond between two like atoms of a non-metal or metalloid to those atoms.", "The values leave out spin–orbit coupling.", "The remaining notes are on the crystal's structure and ground state.", "Without spin–orbit coupling, a narrow gap in r²SCAN+rVV10 of a compound of Sb, Te, Hg or Tl can be too wide as well as too narrow.", "With spin–orbit coupling a gap in r²SCAN+rVV10 is usually too narrow, so it needn't be nearer the real one than the gap without."], "structure": {"cell": {"a": 8.818, "c": 7.726}, "sites": [["Rb", "4c", 0, 0.5, 0], ["Na", "2a", 0, 0, 0], ["Nb", "2b", 0, 0, 0.5], ["Te", "8i", 0.1702, 0.1702, 0.2985]], "relaxed_in": "r²SCAN+rVV10", "starting_structure": "a calculated one from the Alexandria database"}, "values": {"mean_charges_e": {"Rb": 0.79, "Na": 0.85, "Nb": 1.38, "Te": -0.95}, "mean_basin_volumes_Å3": {"Rb": 28.9, "Na": 11.3, "Nb": 18.2, "Te": 53.3}}, "ground_state": {"method": "r²SCAN+rVV10", "program": "our DFT code", "energy_above_hull_meV_per_atom": 35, "magnetic_order": "none"}, "run_times": {"this_property": ["Our DFT code, r²SCAN+rVV10 single point with Bader charges (8 atoms, 5×5×5 k-mesh): 27 s on 4 vCPUs (Intel Xeon)."]}}